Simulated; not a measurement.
{"material": "amorphous Hf₀.₇Sc₀.₃O₁.₈₅ on GaN", "family": "amorphous insulators on GaN and silicon carbide", "design": {"channel": "GaN", "host": "Hf", "guest": "Sc", "share": 0.3, "nitrogen": 0}, "what": "one cell of amorphous Hf₀.₇Sc₀.₃O₁.₈₅", "formula": "Hf24Sc10O63", "method": "Quenched from the melt with the learned potential PET-MAD, which also gave the vibrations, and relaxed with its cell in r²SCAN (our DFT code). The gap with vibrations is from one snapshot, so its difference from the gap at rest is noisy. A gap is at Γ. It passes over one filled level for every 20 anions, and up to as many empty ones that are spread over fewer than ten atoms. The optical permittivity is from r²SCAN in VASP.", "check_against_measurements": {"summary": "Barriers for holes were compared with 18 photoemission values from three groups, mostly of simple oxides on GaN. A change of insulator within one group's values was 0.63 eV off, against 1.03 eV for predicting no change, but among the metal oxides alone it was hardly better than predicting no change. Barriers for electrons failed the same check (1.6 eV off, no better than no change), and oxynitrides, the interface's own dipole and the other properties are unchecked.", "properties": {"barrier for holes": {"bar": "missed, with an error in a change of 0.63 eV, where 0.5 was allowed and predicting no change gives 1.03", "least_change_taken_as_resolved": "0.65 eV"}}, "failed": {"barrier for electrons": "an error in a change of 1.63 eV, against a bar of 0.50 and 1.60 for predicting no change"}}, "known_limit": "Against 12 measured cases on GaN and SiC, ten of this method's conduction edges were within about 0.8 eV, as often high as low. MgO's was about 3 eV too low, and that of an oxide of Al and Ti 1.5 eV too high. So a change in the barrier for electrons between insulators was no better than predicting none.", "caveats": ["By our own rule, a cell is partly crystallised if its cations' strongest Bragg peak is over half a perfect crystal's. Glassy ones have 0.15 to 0.4 of it, and some lie between.", "The hybrid's gaps of these glasses can miss those of real films by about 2 eV either way. Silica's is 9.9 eV against a measured 8.9 (Afanas'ev and Stesmans, 2000), and MgO's barriers on GaN are 2.3 eV for holes and 0.1 for electrons, against a measured 1.2 and 2.8 (Supardan and colleagues, 2019)."], "quench_ps": 13.8, "partly_crystallised": false, "density_g_cm3": 7.497, "optical_permittivity_zz": 4.089, "gap_ev": {"r2scan": 4.511, "hse06": 5.666, "dielectric_dependent_pbe0": 6.376, "dielectric_dependent_pbe0_with_vibrations": 5.899}, "cations": {"Hf": {"anions_around": 6.333, "median_bond_angstrom": 2.099}, "Sc": {"anions_around": 6.0, "median_bond_angstrom": 2.111}}, "largest_force_left_ev_angstrom": 0.023, "structure_from_learned_potential": {"lattice_angstrom": [[10.825, 0.0, 0.0], [0.0, 10.825, 0.0], [0.0, 0.0, 10.825]], "sites_fractional": [["O", 0.1304, 0.5915, 0.6043], ["Hf", 0.106, 0.1387, 0.2969], ["O", 0.7741, 0.7078, 0.3375], ["O", 0.6856, 0.4911, 0.6366], ["Hf", 0.332, 0.3346, 0.3401], ["O", 0.4695, 0.3308, 0.2041], ["O", 0.4629, 0.1348, 0.0567], ["Sc", 0.4432, 0.7597, 0.0978], ["O", 0.4699, 0.3792, 0.933], ["O", 0.3969, 0.8952, 0.7744], ["O", 0.1509, 0.4894, 0.0459], ["O", 0.5177, 0.0097, 0.3281], ["O", 0.3783, 0.4603, 0.4743], ["O", 0.7551, 0.9426, 0.4467], ["Hf", 0.6627, 0.0813, 0.7109], ["Hf", 0.4675, 0.9738, 0.9275], ["O", 0.9444, 0.2522, 0.9911], ["O", 0.8105, 0.914, 0.2233], ["Hf", 0.699, 0.7476, 0.8529], ["O", 0.396, 0.5868, 0.044], ["O", 0.5562, 0.761, 0.4532], ["O", 0.023, 0.6116, 0.8418], ["Hf", 0.8191, 0.1207, 0.465], ["Hf", 0.4418, 0.6184, 0.3596], ["Hf", 0.3528, 0.2589, 0.787], ["O", 0.6992, 0.1552, 0.0846], ["O", 0.7431, 0.2168, 0.8301], ["O", 0.0787, 0.106, 0.7345], ["O", 0.8109, 0.7795, 0.0033], ["O", 0.8387, 0.4794, 0.4646], ["O", 0.2985, 0.1505, 0.6387], ["O", 0.2065, 0.3674, 0.6964], ["Sc", 0.2307, 0.9795, 0.7305], ["Hf", 0.7062, 0.6437, 0.5301], ["O", 0.9788, 0.261, 0.2652], ["O", 0.9448, 0.2507, 0.5234], ["Hf", 0.847, 0.2626, 0.1464], ["O", 0.9233, 0.9903, 0.9376], ["O", 0.0671, 0.8493, 0.5313], ["Hf", 0.0178, 0.7218, 0.6664], ["Sc", 0.3357, 0.4118, 0.0726], ["O", 0.2401, 0.298, 0.9373], ["O", 0.3121, 0.9189, 0.5579], ["O", 0.297, 0.7424, 0.2525], ["O", 0.3365, 0.9156, 0.0557], ["Sc", 0.8312, 0.3721, 0.6208], ["Sc", 0.5589, 0.3814, 0.5413], ["O", 0.9751, 0.0351, 0.3903], ["O", 0.6553, 0.9572, 0.8632], ["O", 0.8703, 0.7732, 0.7754], ["Sc", 0.7621, 0.9548, 0.0521], ["Hf", 0.2146, 0.8262, 0.4254], ["Sc", 0.261, 0.1376, 0.0436], ["O", 0.109, 0.8438, 0.7843], ["O", 0.5156, 0.7621, 0.9261], ["Sc", 0.5991, 0.2484, 0.9493], ["O", 0.1064, 0.7546, 0.0589], ["Hf", 0.9826, 0.8064, 0.9242], ["Hf", 0.5599, 0.1654, 0.2329], ["O", 0.6551, 0.5739, 0.8756], ["Hf", 0.9133, 0.8472, 0.3947], ["O", 0.6913, 0.2396, 0.5743], ["Hf", 0.3008, 0.5337, 0.6349], ["Hf", 0.1487, 0.6135, 0.1802], ["O", 0.5398, 0.0012, 0.5933], ["Hf", 0.113, 0.4561, 0.8637], ["Hf", 0.828, 0.5337, 0.2953], ["O", 0.438, 0.6441, 0.7011], ["Hf", 0.6409, 0.8617, 0.2956], ["Hf", 0.4669, 0.8124, 0.6206], ["Hf", 0.1078, 0.2378, 0.6121], ["O", 0.0715, 0.7947, 0.2968], ["O", 0.5127, 0.1512, 0.8159], ["O", 0.5874, 0.9099, 0.1111], ["O", 0.1154, 0.0533, 0.1272], ["Hf", 0.9236, 0.1528, 0.8376], ["O", 0.3346, 0.6939, 0.498], ["O", 0.9999, 0.5545, 0.2559], ["Sc", 0.4054, 0.0678, 0.4845], ["O", 0.9791, 0.3347, 0.7483], ["O", 0.7301, 0.192, 0.3133], ["O", 0.2997, 0.0777, 0.875], ["O", 0.5488, 0.7018, 0.2314], ["Hf", 0.4727, 0.5667, 0.8737], ["O", 0.8366, 0.0655, 0.663], ["O", 0.297, 0.5043, 0.2562], ["O", 0.8794, 0.7178, 0.5378], ["O", 0.1957, 0.2378, 0.4357], ["O", 0.7705, 0.4229, 0.1611], ["O", 0.4482, 0.3885, 0.6897], ["O", 0.4716, 0.2327, 0.4173], ["Sc", 0.1882, 0.8903, 0.1623], ["O", 0.2407, 0.9885, 0.3353], ["O", 0.5974, 0.5252, 0.412], ["O", 0.2778, 0.5348, 0.8277], ["O", 0.2422, 0.2509, 0.196], ["O", 0.6464, 0.7617, 0.6698]]}, "structure_after_r2scan": {"lattice_angstrom": [[10.755, 0.263, 0.164], [0.263, 10.655, 0.076], [0.164, 0.076, 11.106]], "sites_fractional": [["O", 0.1307, 0.5952, 0.6119], ["Hf", 0.0995, 0.1567, 0.3017], ["O", 0.7881, 0.6875, 0.3383], ["O", 0.6741, 0.4822, 0.6367], ["Hf", 0.3318, 0.3343, 0.3443], ["O", 0.47, 0.3092, 0.2058], ["O", 0.4629, 0.1382, 0.0385], ["Sc", 0.4431, 0.7688, 0.108], ["O", 0.4805, 0.3928, 0.9391], ["O", 0.3963, 0.8944, 0.7686], ["O", 0.1589, 0.4953, 0.0541], ["O", 0.5132, 0.0036, 0.3337], ["O", 0.372, 0.4621, 0.4754], ["O", 0.7515, 0.9354, 0.429], ["Hf", 0.6684, 0.0683, 0.7015], ["Hf", 0.4594, 0.973, 0.9156], ["O", 0.9444, 0.2658, 0.9976], ["O", 0.8197, 0.8932, 0.2154], ["Hf", 0.7013, 0.7513, 0.8475], ["O", 0.3853, 0.6014, 0.0485], ["O", 0.5633, 0.7535, 0.4526], ["O", 0.023, 0.6166, 0.8562], ["Hf", 0.8151, 0.1136, 0.4568], ["Hf", 0.449, 0.6161, 0.362], ["Hf", 0.3438, 0.2532, 0.7824], ["O", 0.7038, 0.159, 0.0685], ["O", 0.7489, 0.2086, 0.8118], ["O", 0.0705, 0.108, 0.7378], ["O", 0.8114, 0.7763, 0.9944], ["O", 0.8454, 0.4721, 0.48], ["O", 0.288, 0.1519, 0.6405], ["O", 0.1966, 0.3717, 0.7089], ["Sc", 0.2269, 0.9799, 0.7294], ["Hf", 0.7114, 0.631, 0.5278], ["O", 0.9601, 0.2872, 0.2764], ["O", 0.9406, 0.2343, 0.5286], ["Hf", 0.8375, 0.2662, 0.1518], ["O", 0.9244, 0.9928, 0.9398], ["O", 0.0629, 0.8534, 0.5209], ["Hf", 0.014, 0.7343, 0.6576], ["Sc", 0.3471, 0.4115, 0.0782], ["O", 0.2487, 0.3028, 0.9433], ["O", 0.3089, 0.9232, 0.555], ["O", 0.3051, 0.7523, 0.2539], ["O", 0.3335, 0.931, 0.0616], ["Sc", 0.8189, 0.3561, 0.6301], ["Sc", 0.5516, 0.3738, 0.5385], ["O", 0.9693, 0.0339, 0.3698], ["O", 0.6534, 0.9555, 0.8604], ["O", 0.8705, 0.779, 0.7722], ["Sc", 0.7689, 0.9505, 0.0533], ["Hf", 0.2186, 0.8349, 0.4215], ["Sc", 0.2607, 0.1416, 0.0473], ["O", 0.1078, 0.844, 0.777], ["O", 0.5137, 0.7748, 0.9358], ["Sc", 0.5966, 0.2432, 0.935], ["O", 0.1091, 0.7655, 0.0599], ["Hf", 0.9881, 0.7977, 0.9207], ["Hf", 0.5615, 0.1378, 0.2103], ["O", 0.6515, 0.5788, 0.8722], ["Hf", 0.9149, 0.8376, 0.3874], ["O", 0.6855, 0.2291, 0.5696], ["Hf", 0.3023, 0.5332, 0.6403], ["Hf", 0.1654, 0.6229, 0.1827], ["O", 0.5409, 0.9963, 0.5939], ["Hf", 0.121, 0.4611, 0.8795], ["Hf", 0.8631, 0.5102, 0.3084], ["O", 0.4329, 0.6456, 0.7046], ["Hf", 0.6483, 0.8522, 0.2957], ["Hf", 0.4686, 0.8083, 0.6154], ["Hf", 0.1005, 0.2445, 0.618], ["O", 0.0808, 0.792, 0.2943], ["O", 0.5095, 0.1504, 0.8061], ["O", 0.5924, 0.9326, 0.1279], ["O", 0.1064, 0.0737, 0.1332], ["Hf", 0.9272, 0.1649, 0.8543], ["O", 0.3391, 0.6975, 0.4969], ["O", 0.0327, 0.55, 0.2759], ["Sc", 0.4113, 0.0691, 0.4876], ["O", 0.9678, 0.3343, 0.7464], ["O", 0.7241, 0.1771, 0.2957], ["O", 0.2887, 0.0779, 0.8746], ["O", 0.5543, 0.701, 0.2311], ["Hf", 0.4681, 0.5814, 0.8807], ["O", 0.8276, 0.0306, 0.6266], ["O", 0.3144, 0.5071, 0.256], ["O", 0.8784, 0.7168, 0.5366], ["O", 0.1872, 0.2488, 0.438], ["O", 0.776, 0.4344, 0.1722], ["O", 0.4389, 0.3804, 0.6867], ["O", 0.4653, 0.2356, 0.4316], ["Sc", 0.1763, 0.9029, 0.164], ["O", 0.2298, 0.9982, 0.3313], ["O", 0.5989, 0.5147, 0.4156], ["O", 0.2795, 0.5375, 0.8329], ["O", 0.2406, 0.2568, 0.2011], ["O", 0.646, 0.7545, 0.6689]]}, "run_times": ["r²SCAN and HSE06 on the channel's crystal in our DFT code (4 atoms): 11 s on 16 vCPUs (Intel Xeon).", "melt, quench and vibrations of the glass with PET-MAD, 6 runs (97 atoms): 1,925 to 2,149 s each on 4 vCPUs (AMD EPYC).", "r²SCAN relaxation of the glass in our DFT code, 6 runs (97 atoms): 108 to 354 s each on 16 vCPUs (AMD EPYC, Intel Xeon).", "levels of the glass in our DFT code, once with HSE06 and twice with dielectric-dependent PBE0, 6 runs (97 atoms): 325 to 1,279 s each on 16 vCPUs (AMD EPYC, Intel Xeon).", "melt and quench of the insulator on the channel with PET-MAD, 10 runs (291 atoms): 1,119 to 1,877 s each on 16 vCPUs (AMD EPYC).", "r²SCAN relaxation of the stack in our DFT code, 10 runs (381 atoms): 433 to 1,023 s each on 16 vCPUs (AMD EPYC, Intel Xeon)."]}